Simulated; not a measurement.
{"formula": "FrTi2Cl7", "space_group": "P2_1/m", "property": "refractive index and optical absorption", "method": {"name": "r²SCAN+U+rVV10 by independent particles, moved to HSE06's gap, without excitons, local fields, phonons or spin–orbit coupling", "program": "dft", "known_error": "We have no test on magnets, and in our tests on 54 other crystals with direct gaps over 1.2 eV, it missed the refractive index measured below the gap by 3% on average."}, "notes": ["In a magnet one shift for all transitions is crude, and those within an ion's own shell, which colour many such crystals, are missing.", "The onsets share the error of HSE06's gap. In our tests on 44 magnetic insulators of 3d metals, HSE06 missed the measured gap, mostly an edge of absorption, by 0.7 eV on average, and was usually too wide.", "The remaining notes are on the crystal's structure and ground state.", "Nearly all the compounds of Fr from which the hull is built are copies of like elements' compounds, so a missing competing phase is likelier than usual.", "In our tests on five chlorides and bromides, the gap in r²SCAN with a U was up to 1.5 eV too narrow.", "r²SCAN+U+rVV10 can choose the wrong magnetic order, or give one to a crystal that really has none.", "A U can give moments to a compound with one d electron that really has none, as it does the metal SrVO₃, and VO₂, whose ions really pair."], "caution": "Some of these results are doubtful; see the notes after them.", "values": {"refractive_index_at_long_wavelengths": 1.86, "electronic_permittivity": 3.44, "refractive_index_at_589_nm": 1.91, "refractive_index_at_589_nm_by_polarisation": {"at 29° from a": 1.83, "at 30° from c": 1.94, "along b": 1.96}, "birefringence_at_long_wavelengths": 0.1, "birefringence_at_589_nm": 0.131, "abbe_number": 18, "onset_of_direct_absorption_at_1_per_μm_eV": 2.82, "onset_above_band_gap_eV": 0.0, "onset_of_direct_absorption_at_10_per_μm_eV": 4.6, "direct_absorption_at_589_nm_per_μm": 0, "efficiency_of_an_ideal_solar_cell_0.5_μm_thick_by_direct_absorption_percent": 3.2}, "structure": {"cell": {"a": 6.306, "b": 11.75, "c": 7.297, "beta": 91.09}, "sites": [["Fr", "2e", 0.0584, 0.25, 0.3617], ["Ti", "4f", 0.4066, 0.1105, 0.8556], ["Cl", "2e", 0.1092, 0.25, 0.8635], ["Cl", "2e", 0.5643, 0.25, 0.6416], ["Cl", "2e", 0.5532, 0.25, 0.088], ["Cl", "4f", 0.2549, 0.0048, 0.6282], ["Cl", "4f", 0.2654, 0.5011, 0.1096]], "relaxed_in": "r²SCAN+U+rVV10 (U = 1.4 eV on Ti)", "starting_structure": "a guess, made by putting other elements into another crystal's structure, with its cell estimated from like compounds, by learned potentials and a fit to DFT's volumes"}, "ground_state": {"method": "r²SCAN+U+rVV10", "program": "dft", "energy_above_hull_meV_per_atom": 7, "magnetic_order": "antiferromagnetic"}, "notes_on_the_results": {"notes": ["Every transition is moved up by 0.90 eV, which makes the least direct gap 2.82 eV, as in HSE06. That is also its band gap.", "The transition across r²SCAN+U+rVV10's least direct gap, at Γ, is weak: its Kane energy 2|p|²/m is 0.03 eV, as a mean over polarisations. The first transition at that point whose mean Kane energy is 1 eV or more lies 2.33 eV higher.", "Some polarisation reaches 1 per μm at 2.82 eV, but from 3.52 to 3.77 eV none does, and only at 4.59 eV do they all. The first polarisation lies along b and the last at 30° from a, 90° apart. In between, the strongest absorption falls back to 0.00 per μm, at 4.32 eV.", "Up to 10 eV, the mean ε₂, smoothed by 0.1 eV, has 5 peaks, of which the lowest in energy and the most prominent are 0.24 at 3.2 eV, 2.8 at 5.8 eV, 3.2 at 6.7 eV and 3.3 at 7.4 eV.", "Sunlight (AM1.5G) offers 3.0 mA/cm² above the band gap of 2.82 eV, of which a film 500 nm thick on a mirror, with no reflection at its front, absorbs 1.4. With only the radiative loss of a perfect absorber with that gap, a film's efficiency would be 3.2%.", "A weaker band lies below the main absorption, and the onset at 1 per μm may be either's.", "The remaining notes are on the crystal's structure and ground state.", "The crystal lies 7 meV per atom above another structure of this formula, one built by analogy with a form of CsTi₂Cl₇, in space group P2/c."]}, "run_times": {"this_property": ["HSE06 single point with band energies (20 atoms, 8 k-points, bands at 6 k-points, spin-polarised): 2.0 min on 32 vCPUs (Intel Xeon).", "r²SCAN+U+rVV10 single point with independent-particle optics, 2 runs (20 atoms, 72 k-points, spin-polarised): 3.0 min (1 k-point for the optics, 56 empty bands) and 54 min (117 empty bands, k·p interpolation between the k-points) on 16 vCPUs (Intel Xeon).", "Together these used 16 vCPU-hours."]}}